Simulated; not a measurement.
{"formula": "AuRhSnS3", "space_group": "Cmcm", "property": "band gap", "method": {"name": "HSE06, without phonons or spin–orbit coupling, but for the values that name the coupling", "program": "dft", "known_error": "In our tests HSE06 closed several narrow gaps, of up to 0.3 eV, and an optical one of 0.75 eV. A zero can also be false where the real crystal has a lower symmetry."}, "notes": ["The calculation keeps the crystal's symmetry, so it could miss a gap that needs orbitals or charges to order, or atoms to pair."], "values": {"band_gap_eV": 0.0, "band_gap_with_spin_orbit_eV": 0.0}, "structure": {"cell": {"a": 3.596, "b": 14.917, "c": 9.133}, "sites": [["Au", "4c", 0, 0.3077, 0.25], ["Rh", "4a", 0, 0, 0], ["Sn", "4c", 0, 0.6686, 0.25], ["S", "4c", 0, 0.0435, 0.25], ["S", "8f", 0, 0.3953, 0.0249]], "relaxed_in": "r²SCAN", "starting_structure": "a calculated one from the Open Quantum Materials Database"}, "ground_state": {"method": "r²SCAN", "program": "dft", "energy_above_hull_meV_per_atom": 88, "band_gap_eV": 0.0, "band_gap_with_spin_orbit_eV": 0.0, "magnetic_order": "none"}, "notes_on_the_results": {"notes": ["The valence and conduction bands overlap, by at least 0.31 eV.", "When HSE06 is made self-consistent with spin–orbit coupling, any gap is still under 0.05 eV."]}, "run_times": {"this_property": ["HSE06 single point with band energies (12 atoms, 81 k-points, bands at 11 k-points): 39 s on 16 vCPUs (AMD EPYC).", "HSE06 single point (12 atoms, 81 k-points): 41 s on 16 vCPUs (Intel Xeon).", "HSE06+SOC single point with band energies (12 atoms, 81 k-points, bands at 4 k-points): 2.7 min on 32 vCPUs (AMD EPYC).", "Together these used 1.8 vCPU-hours."]}}